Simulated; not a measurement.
{"formula": "PtO2", "space_group": "Pa-3", "property": "effective masses", "method": {"name": "r²SCAN without spin–orbit coupling or phonons, as the bare bands' conductivity masses, averaged over each edge's carriers at 300 K", "program": "The DFT code and BoltzTraP2 26.3.1", "known_error": "Our tests don't cover masses that fail their checks, or that are from a gap under 0.1 eV."}, "notes": ["Carrier masses, by BoltzTraP2 on the DFT code's bands in r²SCAN without spin–orbit coupling, whose gap is 0.08 eV. They are averaged over the carriers in all of a band edge's valleys at 300 K, with one relaxation time. Below, k is in the reciprocal axes of the conventional cell. The figures in these notes are only a guide, and aren't given as values.", "The remaining notes are on the crystal's structure and ground state.", "A real form can lie above another if it is made at high pressure or temperature. DFT can also misrank two forms, as r²SCAN puts rutile above anatase, and hcp Co above bcc."], "caution": "Some of these results are doubtful; see the notes after them.", "values": {"electron_mass_mₑ": null, "hole_mass_mₑ": null}, "structure": {"cell": {"a": 4.919}, "sites": [["Pt", "4a", 0, 0, 0], ["O", "8c", 0.3443, 0.3443, 0.3443]], "relaxed_in": "r²SCAN", "starting_structure": "a calculated one from the Materials Project"}, "ground_state": {"method": "r²SCAN", "program": "dft", "energy_above_hull_meV_per_atom": 54, "magnetic_order": "none"}, "notes_on_the_results": {"notes": ["Electrons, whose edge lies at Γ: 1.02 mₑ in all directions. Their density-of-states mass, with all bands and valleys, is 2.56 mₑ. Three bands meet at the edge.", "Holes, whose edge lies at a point near k = (0.42, 0.42, 0.42): 1.96 mₑ in all directions. Their density-of-states mass, with all bands and valleys, is 7.37 mₑ. At the edge's own wavevector, the next band lies 0.06 eV lower. Among the states within 0.1 eV of the edge, that vertical distance falls to zero.", "With a gap under 0.1 eV the masses are unsure, since a slight error in the levels could close it, or change a light mass greatly.", "The remaining notes are on the crystal's structure and ground state.", "The crystal lies 54 meV per atom above another structure of this formula, a measured one (COD 1530633) in space group Pnnm.", "In r²SCAN, a gap as narrow as this crystal's is often half the real one, or less."]}, "run_times": {"this_property": ["r²SCAN single point with band energies, 3 runs (12 atoms, 432 k-points): from 5 s (bands at 1 k-point) to 13 s (bands at 86 k-points) on 4 vCPUs (AMD EPYC), summing to 26 s.", "r²SCAN single point with band energies, 4 runs (12 atoms, 432 k-points): from 8 s (bands at 178 k-points) to 8 s (bands at 320 k-points) on 16 vCPUs (AMD EPYC), summing to 32 s.", "BoltzTraP2, band interpolation and Boltzmann transport (12 atoms, 7 bands, 505 irreducible k-points): 18 s on 4 vCPUs (Intel Xeon).", "Together these used 11 vCPU-minutes."]}}